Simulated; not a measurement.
{"formula": "BaZn2As2", "space_group": "P-3m1", "property": "lattice thermal conductivity", "of": {"temperature_K": 300}, "method": {"name": "the phonons' Boltzmann equation with three-phonon, four-phonon and isotope scattering, and wave-like tunnelling between branches, on forces from r²SCAN", "program": "The DFT code, phono3py 4.13 and FourPhonon 1.3, with our own scripts for the force constants", "known_error": "In our test of r²SCAN near 300 K on 44 crystals that are bonded in three dimensions, it lay typically 13% above single crystals' measured values and 50% above polycrystals', and one in ten was off by a factor of 2."}, "notes": ["The crystal is taken as perfectly ordered, and any mixing of its elements on one kind of site, as in a solid solution, would usually lower the conductivity, and greatly if their masses differ widely.", "The conductivity is a mean over directions, for the perfect lattice as it is at 0 K, whether or not that survives to this temperature.", "The force constants were fitted to the forces in 114 randomly displaced supercells, with Born charges found by perturbation theory with r²SCAN.", "The strongest bonds set the cubic forces' share, which says little of a loosely held atom.", "The carriers' medians are weighted by the heat that each mode carries, and that of the free path needn't be the product of the other two. These medians follow whichever modes still carry the heat, so more scattering can raise them.", "Branches are counted from the lowest at each wavevector.", "The phonons' mesh has 2,601 wavevectors, and a listed mode's share of the heat is that of all its equivalent wavevectors together. The modes nearest Γ also stand for the longer waves that the mesh misses, so their shares, and those of the lowest frequencies, depend on the mesh.", "Tunnelling between branches is in the conductivity, and is left out of the shares of the heat and of the medians.", "Wavevectors q are in the reciprocal axes of the conventional cell."], "caution": "Some of these results are doubtful; see the notes after them.", "values": {"conductivity_W_per_m_K": 4.1, "conductivity_by_axis_W_per_m_K": {"a": 4.6, "b": 4.6, "c": 3.1}, "isotopically_pure_conductivity_W_per_m_K": 4.1, "conductivity_in_100_nm_grains_W_per_m_K": 2.7, "conductivity_by_axis_within_one_100_nm_grain_W_per_m_K": {"a": 3.1, "b": 3.1, "c": 1.8}, "frequency_below_which_heat_is_carried_in_100_nm_grains_cm-1": {"50%": 56, "90%": 110}, "percent_of_heat_by_the_lowest_three_branches_in_100_nm_grains": 72, "lattice_thermal_diffusivity_mm2_per_s": 2.5, "isochoric_heat_capacity_MJ_per_m3_K": 1.66, "heat_carriers": {"median_free_path_nm": 44, "median_speed_km_per_s": 2.2, "median_lifetime_ps": 17, "percent_of_heat_capacity_that_carries_half_the_heat": 1.2}, "frequency_below_which_heat_is_carried_cm-1": {"50%": 43, "90%": 96}, "percent_of_heat_by_frequency_cm-1": {"0 to 20": 13, "20 to 40": 32, "40 to 60": 24, "60 to 80": 16, "80 to 100": 6, "100 to 120": 4, "over 120": 5}, "percent_of_heat_by_branch": {"1": 32, "2": 24, "3": 25, "4": 4, "5": 4, "6": 2, "7 to 15": 9}, "modes_that_carry_the_most_heat": [{"branch": 3, "at": "q = (1/17, 0, 0)", "equivalent_wavevectors": 6, "frequency_cm-1": 23, "speed_km_per_s": 4.4, "lifetime_ps": 50, "percent_of_heat": 3.6}, {"branch": 1, "at": "q = (1/17, 0, 0)", "equivalent_wavevectors": 6, "frequency_cm-1": 12, "speed_km_per_s": 2.4, "lifetime_ps": 140, "percent_of_heat": 3.0}, {"branch": 3, "at": "q = (0, 1/17, 1/9)", "equivalent_wavevectors": 6, "frequency_cm-1": 28, "speed_km_per_s": 3.9, "lifetime_ps": 53, "percent_of_heat": 2.5}, {"branch": 3, "at": "q = (0, 0, 1/9)", "equivalent_wavevectors": 2, "frequency_cm-1": 21, "speed_km_per_s": 4.4, "lifetime_ps": 92, "percent_of_heat": 2.2}, {"branch": 3, "at": "q = (1/17, 0, 1/9)", "equivalent_wavevectors": 6, "frequency_cm-1": 31, "speed_km_per_s": 4.2, "lifetime_ps": 35, "percent_of_heat": 2.0}, {"branch": 3, "at": "q = (1/17, 1/17, 1/9)", "equivalent_wavevectors": 12, "frequency_cm-1": 43, "speed_km_per_s": 4.1, "lifetime_ps": 21, "percent_of_heat": 1.9}, {"branch": 2, "at": "q = (1/17, 0, 1/9)", "equivalent_wavevectors": 6, "frequency_cm-1": 18, "speed_km_per_s": 2.6, "lifetime_ps": 86, "percent_of_heat": 1.8}, {"branch": 1, "at": "q = (1/17, 1/17, 1/9)", "equivalent_wavevectors": 12, "frequency_cm-1": 24, "speed_km_per_s": 2.5, "lifetime_ps": 55, "percent_of_heat": 1.7}], "heat_capacity_weighted_anharmonic_linewidth_percent_of_frequency": 2.3, "cubic_forces_at_classical_thermal_displacements_percent_of_harmonic": 23, "four_phonon_percent_of_heat_carrying_phonons_scattering": 7, "tunnelling_percent_of_conductivity": 3}, "structure": {"cell": {"a": 4.279, "c": 7.594}, "sites": [["Ba", "1a", 0, 0, 0], ["Zn", "2d", "1/3", "2/3", 0.3753], ["As", "2d", "1/3", "2/3", 0.7156]], "relaxed_in": "r²SCAN", "starting_structure": "a calculated one from the Open Quantum Materials Database"}, "ground_state": {"method": "r²SCAN", "program": "dft", "energy_above_hull_meV_per_atom": 39, "magnetic_order": "none"}, "notes_on_the_results": {"notes": ["The conductivity would be 7% higher without four-phonon scattering, and 1% lower in the relaxation-time approximation.", "Our own correction for the longest sound waves, which phono3py's mesh samples poorly, gives 10% of the conductivity.", "The grains' walls are taken to scatter every phonon. The conductivity in grains includes 0.12 W/(m K) of tunnelling, which was calculated again with the walls' scattering added to the modes' widths. The values by axis within one grain include tunnelling.", "By the fitted force constants, the lowest optical mode at Γ is 58 cm⁻¹, moving the atoms mostly perpendicular to c, with 51% of its kinetic energy on Zn and 49% on As; and the lowest mode of the waves that double the cell, at A, is 29 cm⁻¹, moving the atoms mostly perpendicular to c, with 39% of its kinetic energy on As, 32% on Ba and 28% on Zn. Under 40 cm⁻¹ the fit can be off by tens of cm⁻¹, and can hide a weak instability. A mode can be low because its atoms are heavy, so these shares needn't show which atom is held most loosely.", "A separate calculation of its harmonic spectrum, by frozen waves, found no imaginary mode at its own wavevectors.", "The remaining notes are on the crystal's structure and ground state.", "The crystal lies 39 meV per atom above another structure of this formula, a measured one (COD 7221354) in space group Pnma.", "At its size, the gap in r²SCAN is typically 20 to 40% too narrow, by our tests, and can be under half the real one."]}, "run_times": {"this_property": ["Drawing of randomly displaced supercells: 1 s on 4 vCPUs (Intel Xeon).", "r²SCAN single point, 112 runs: from 9 s (20 atoms, 2×2×2 k-mesh) to 44 s (25 atoms, 12 k-points) on 4 vCPUs (Intel Xeon), summing to 44 min.", "r²SCAN single point, 6 runs (30 atoms): from 8 s (16 k-points) to 23 s (3×3×3 k-mesh) on 16 vCPUs (Intel Xeon), summing to 84 s.", "r²SCAN DFPT permittivity and Born charges with their ground state (5 atoms, 375 k-points, further k-points of its own for the field's response): 25 s on 16 vCPUs (Intel Xeon).", "phono3py and FourPhonon, phonon Boltzmann transport with three-phonon scattering and randomly sampled four-phonon processes, after a fit of force constants to given forces (5 atoms, 2,601 three-phonon q-points): 3.5 min on 16 vCPUs (Intel Xeon).", "Together these used 4.4 vCPU-hours."]}}